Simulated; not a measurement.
{"formula": "La2Ir3CuAs4", "space_group": "P-4m2", "property": "relaxed structure and formation energy", "method": {"name": "r²SCAN", "program": "dft", "known_error": "On compounds other than oxides and halides in our tests, it missed measured formation enthalpies by 0.06 eV per atom and volumes by 1.6% on average. Its competing phases and elements may have used any of our builds. Put on one zero, their energies agreed within 0.13 meV per atom in nine of ten, but about one magnetic run in fifty ended in another state."}, "notes": ["A learned potential took the relaxation's first steps, and DFT finished it. No distortion of lower symmetry was looked for, except any that an order of spins or orbitals brings, so the crystal may be unstable against one.", "The values with spin–orbit coupling rest on a further run, with no atom moved. All the others leave it out.", "The hull is built from a list of measured and predicted phases of these elements, in the same method. Most of those were relaxed by a learned potential and then loosely by DFT, which in a few left the potential's cell as it was.", "In our tests the cohesive energies of 22 transition metals missed by 0.4 eV per atom on average, and a compound carries its elements' errors in proportion.", "The states at the Fermi level are averaged over about 0.1 eV.", "A label such as Ir1 counts that element's sites, in the structure's order.", "The formation energy is relative to double hcp La, fcc Ir, fcc Cu and black As (not its usual form).", "Our list of phases has no other structure of this formula, so none was compared."], "structure": {"cell": {"a": 4.389, "c": 9.754}, "sites": [["La", "2g", 0, 0.5, 0.2511], ["Ir", "1a", 0, 0, 0], ["Ir", "2g", 0, 0.5, 0.6139], ["Cu", "1b", 0.5, 0.5, 0], ["As", "1c", 0.5, 0.5, 0.5], ["As", "1d", 0, 0, 0.5], ["As", "2g", 0, 0.5, 0.8689]], "relaxed_in": "r²SCAN", "before_relaxation": {"source": "a calculated one from the Alexandria database", "space_group": "P-4m2", "cell": {"a": 4.417, "c": 9.802}, "sites": [["La", "2g", 0, 0.5, 0.2514], ["Ir", "1a", 0, 0, 0], ["Ir", "2g", 0, 0.5, 0.6155], ["Cu", "1b", 0.5, 0.5, 0], ["As", "1c", 0.5, 0.5, 0.5], ["As", "1d", 0, 0, 0.5], ["As", "2g", 0, 0.5, 0.869]]}}, "values": {"formation_energy_eV_per_atom": -0.86, "energy_above_hull_meV_per_atom": 42, "cohesive_energy_eV_per_atom": 5.32, "band_gap_eV": 0.0, "states_at_fermi_level_per_eV_per_atom": 0.45, "unenhanced_sommerfeld_coefficient_mJ_per_K2_per_mol_of_atoms": 1.06, "density_g_per_cm3": 10.76, "volume_Å3_per_atom": 18.79, "magnetic_order": "none", "formation_energy_with_spin_orbit_eV_per_atom": -0.852, "band_gap_with_spin_orbit_eV": 0.0, "states_at_fermi_level_with_spin_orbit_per_eV_per_atom": 0.49, "dimensions_of_bonding": 3, "is_polar": false, "nearest_neighbours_Å": {"Ir–As": 2.46, "Cu–As": 2.54, "La–As": 3.27}, "neighbours": {"La": "8 As (4 at 3.27 and 4 at 3.32 Å), 7 Ir (2 at 3.29, 4 at 3.37 and 1 at 3.54 Å) and 2 Cu at 3.29 Å [1 more As at 3.73 Å]", "Ir1": "4 As at 2.54 Å, 4 Cu at 3.10 Å and 4 La at 3.29 Å [IrAs₄ tetrahedron, angles 105 to 120°]", "Ir2": "5 As (4 at 2.46 and 1 at 2.49 Å) and 5 La (4 at 3.37 and 1 at 3.54 Å) [distorted IrAs₅ square pyramid]", "Cu": "4 As at 2.54 Å, 4 Ir at 3.10 Å and 4 La at 3.29 Å [CuAs₄ tetrahedron, angles 105 to 120°]", "As1 and As2": "4 Ir at 2.46 Å and 4 La at 3.27 Å", "As3": "3 Ir (1 at 2.49 and 2 at 2.54 Å), 2 Cu at 2.54 Å and 4 La at 3.32 Å"}, "shortest_distances_of_other_pairs_Å": {"Ir–Ir": 3.82}, "lowest_mixture_of_other_formulas": [{"formula": "LaAs", "space_group": "Fm-3m", "share_of_atoms": 0.4, "formation_energy_eV_per_atom": -1.838, "structure_is_from": "the Materials Project"}, {"formula": "IrAs2", "space_group": "P2_1/c", "share_of_atoms": 0.3, "formation_energy_eV_per_atom": -0.555, "structure_is_from": "the Materials Project"}, {"formula": "Ir", "share_of_atoms": 0.2}, {"formula": "Cu", "share_of_atoms": 0.1}], "energy_above_that_mixture_meV_per_atom": 42}, "notes_on_the_results": {"notes": ["Through its 8 As, La shares faces with 4 La and 5 Ir, edges with 4 La, 2 Ir and 2 Cu, and corners with 4 La, 8 Ir and 4 Cu. Through its 4 As, Ir1 shares edges with 4 La and 4 Cu, and corners with 8 La and 8 Ir (Ir–As–Ir 120°). Through its 5 As, Ir2 shares faces with 5 La, edges with 4 Ir, and corners with 4 La, 6 Ir (Ir–As–Ir 120 to 126°) and 2 Cu. Through its 4 As, Cu shares edges with 4 La and 4 Ir, and corners with 8 La, 4 Ir and 4 Cu (Cu–As–Cu 120°).", "No lower state came from starting with parallel or opposed spins."]}, "run_times": {"relaxation_and_ground_state": ["The learned potential PET-MAD, first guess at the structure, which DFT may not use (10 atoms): 16 s on 4 vCPUs (AMD EPYC).", "r²SCAN single point, 9 runs (10 atoms): from 12 s (256 k-points, light settings) to 31 s (486 k-points) on 4 vCPUs (AMD EPYC), summing to 2.7 min.", "r²SCAN single point, 3 runs (20 atoms, spin-polarised, light settings): from 19 s (100 k-points) to 29 s (128 k-points) on 16 vCPUs (AMD EPYC), summing to 72 s.", "r²SCAN relaxation (10 atoms, 196 k-points, 5 steps): 28 s on 4 vCPUs (AMD EPYC).", "r²SCAN relaxation (10 atoms, 486 k-points, 4 steps): 15 s on 16 vCPUs (AMD EPYC).", "r²SCAN single point with band energies (10 atoms, 256 k-points, bands at 126 k-points): 9 s on 16 vCPUs (AMD EPYC).", "r²SCAN single point with density of states (10 atoms, 147 k-points, 1,176-point k-mesh for the density of states): 29 s on 4 vCPUs (AMD EPYC).", "r²SCAN+SOC single point with density of states (10 atoms, 147 k-points, 1,176-point k-mesh for the density of states): 44 s on 16 vCPUs (AMD EPYC).", "Together these used 53 vCPU-minutes."]}}